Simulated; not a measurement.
{"formula": "CaZrWO6", "space_group": "P-31c", "property": "spin–orbit splittings at the band edges", "method": {"name": "r²SCAN with spin–orbit coupling", "program": "dft", "known_error": "In our tests on 11 semiconductors with no atom heavier than tellurium, r²SCAN's split-off energies were typically 5% under the measured ones (in Carrier and Wei, arXiv:cond-mat/0403409), while its gaps are usually too narrow, and its spin splittings have had only one test against measurement (Sakano et al., arXiv:1205.3005)."}, "notes": ["The bands, and so the gap, were made self-consistent with spin–orbit coupling, with no atom moved.", "The crystal has an inversion, which with time reversal keeps every level twofold, so no band's spins are split.", "The remaining notes are on the crystal's structure and ground state.", "In a wide-gap oxide of Ti, V, Nb, Ta, Mo or W, the gap in r²SCAN is typically 0 to 15% below the measured edge of absorption, by our tests."], "values": {"r²SCAN_gap_without_the_coupling_eV": 3.93, "r²SCAN_gap_with_the_coupling_eV": 3.84, "valence_top_at": "M", "conduction_bottom_at": "Γ", "valence_spin_splitting_meV": 0, "valence_spin_splitting_coefficient_α_eV_Å": 0, "conduction_spin_splitting_meV": 0, "conduction_spin_splitting_coefficient_α_eV_Å": 0}, "structure": {"cell": {"a": 5.34, "c": 9.803}, "sites": [["Ca", "2b", 0, 0, 0], ["Zr", "2c", "1/3", "2/3", 0.25], ["W", "2d", "2/3", "1/3", 0.25], ["O", "12i", 0.0238, 0.3787, 0.641]], "relaxed_in": "r²SCAN", "starting_structure": "a calculated one from the Alexandria database"}, "ground_state": {"method": "r²SCAN", "program": "dft", "energy_above_hull_meV_per_atom": 109, "magnetic_order": "none"}, "notes_on_the_results": {"notes": ["Without the coupling, neither edge is a threefold level that lies clear of the other bands, so no split-off energy is given."]}, "run_times": {"this_property": ["r²SCAN+SOC single point with band energies (18 atoms, 48 k-points, with a search for the band edges over many further k-points): 13 s on 16 vCPUs (AMD EPYC)."]}}